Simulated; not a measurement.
{"formula": "Mg2PdIn5", "space_group": "Cmcm", "property": "optical response and colour of a metal", "method": {"name": "r²SCAN", "program": "dft", "known_error": "In our tests on 21 metals, its reflectance near 633 nm missed the measured one by 4 percentage points in the median, but by 19 to 28 in copper, TiN and AuAl₂, and in an earlier test by 38 in VN."}, "notes": ["The spectrum is that of independent particles, without local fields or spin–orbit coupling. The free electrons' damping isn't calculated, but taken as 0.1 eV. The transitions between bands are smeared by 0.1 eV, and their lifetimes, which would smooth peaks and dips, are left out.", "A reflectance is a flat surface's at normal incidence, and the colour is that of its mirror reflection in daylight. They and ε are means over polarisations. The film is free-standing and has that mean ε, and the sunlight is AM1.5G. The sphere is far smaller than the wavelength, and a value for a range is a mean over photon energy.", "The lowest plasmon is taken as the first energy at which ε₁ rises through zero with an ε₂ under 2, or under 5 if that zero is sharp. The strongest peak of energy loss can lie far higher. Over 8 eV ε₁ often grazes zero, so the plasmon can be many eV wide, and another zero could have counted. Its energy hasn't been tested against measurement."], "values": {"unscreened_plasma_energy_of_free_electrons_eV": 5.91, "least_unscreened_plasma_energy_over_polarisations_eV": 4.36, "polarisation_of_plasmon_and_onset": "along a", "lowest_plasmon_eV": 11.5, "interband_onset_eV": null, "reflectance_percent": {"450 nm": 83, "550 nm": 83, "633 nm": 84, "650 nm": 84}, "permittivity_at_633_nm": {"ε1": -34, "ε2": 23}, "interband_ε2": {"0.5 eV": 102, "0.75 eV": 111, "1 eV": 95, "1.25 eV": 74, "1.5 eV": 45, "2 eV": 21, "3 eV": 6.9, "5 eV": 2.5}, "plasmonic_quality_−ε1/ε2_at_633_nm": 1.5, "colour_CIELAB": {"L*": 93, "a*": 0, "b*": 0, "C*": 0}, "sunlight_absorbed_by_an_opaque_piece_percent": 17, "daylight_through_a_10_nm_film_percent": 15, "width_of_hyperbolic_range_eV": 0.0, "absorption_of_a_small_sphere_in_water_um2_per_um3": {"400 to 700 nm": 6.8, "700 to 1350 nm": 1.6}, "mean_interband_ε2_from_800_to_2500_nm": 86}, "structure": {"cell": {"a": 4.245, "b": 9.659, "c": 17.461}, "sites": [["Mg", "8f", 0, 0.2499, 0.1616], ["Pd", "4c", 0, 0.6642, 0.25], ["In", "4c", 0, 0.9571, 0.25], ["In", "8f", 0, 0.1503, 0.5343], ["In", "8f", 0, 0.457, 0.6048]], "relaxed_in": "r²SCAN", "starting_structure": "a calculated one from the Alexandria database"}, "ground_state": {"method": "r²SCAN", "program": "dft", "energy_above_hull_meV_per_atom": 32, "magnetic_order": "none"}, "notes_on_the_results": {"notes": ["The free electrons' plasma energy is 5.91 eV (7.4 along a, 4.4 along b and 5.5 along c). The plasmon is given for light polarised along a, where the crystal conducts best. With the transitions between bands, the lowest plasmon lies at 11.50 eV, where that polarisation's ε₁ rises through zero and ε₂, with the free electrons' part, is 0.47.", "For light polarised along a, the ε₂ of the transitions between bands is already over 1 at 0.3 eV, the lowest energy that is looked at, so no onset is given. A clear window, in which it stays under 1 just above the plasmon, is looked for only where the plasmon lies under 5 eV.", "At 633 nm, depending on the polarisation, it reflects 85% along a, 86% along b and 81% along c, a contrast of 5 points.", "The absorption of a small sphere of it in water has no strong, clear peak between 0.5 and 5 eV, but rises to 150 μm² per μm³ by 5 eV. The sphere's plasmon needs ε₁ near −3.5 and a small ε₂.", "From 0.50 eV to 0.83 eV, ε₁ is negative for one polarisation and positive for another. But to count as hyperbolic it has to be larger in size than ε₂ in both, and no such range is 0.05 eV wide. Within that stretch it comes nearest at 0.64 eV, where ε is −129 + 104i along a, 36 + 139i along b and −5.0 + 107i along c."]}, "run_times": {"this_property": ["r²SCAN single point with independent-particle optics (16 atoms, 192 k-points, 96-point k-mesh for the optics, 217 bands, k·p interpolation between the k-points): 1.8 min on 16 vCPUs (Intel Xeon)."]}}